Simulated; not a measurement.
{"formula": "TlNiO3", "space_group": "P2_1/c", "property": "electric field gradients and quadrupole couplings", "method": {"name": "r²SCAN+U (U = 2.4 eV on Ni)", "program": "our DFT code", "known_error": "In our tests on 74 crystals, none a known magnet or with a U, 83 quadrupole couplings lay typically 10% from the measured ones, but small ones can be far off, and in four salts with nearly degenerate d orbitals Fe's Mössbauer splittings were mostly 1.6 to 3 times too large."}, "notes": ["The gradients are for atoms at rest. Vzz is the tensor's principal value of largest size. A coupling is the size of eQVzz/h, for the isotope's tabulated quadrupole moment Q (Stone, IAEA, INDC(NDS)-0833, 2021). A site's number counts its element's sites in the structure's order.", "Spin–orbit coupling is left out, which can move the gradients at and beside Tl. In our tests it moved some heavy elements' by next to nothing, and Bi's in Bi₂Se₃ by over half.", "We haven't compared a gradient at Tl with measurement, so the known error doesn't cover it.", "The gradients are those of the magnetic state, whose order, uneven filling of the orbitals or slight distortion can give a site a gradient or an asymmetry that the structure's symmetry forbids. Where it makes a site's atoms differ, the largest is given. An NQR line leaves out the hyperfine field of that order, which would split it.", "The remaining notes are on the crystal's structure and ground state.", "In our tests on oxides of divalent Mn or Ni, the gap in r²SCAN with a U was mostly too narrow, by up to 1.8 eV.", "r²SCAN+U can choose the wrong magnetic order, or give one to a crystal that really has none."], "caution": "Some of these results are doubtful; see the notes after them.", "values": {"sites": {"Tl": {"Vzz_1e21_V_per_m2": -15.1, "asymmetry": 0.34}, "Ni1": {"Vzz_1e21_V_per_m2": 1.42, "asymmetry": 0.38, "isotope": "61Ni", "quadrupole_coupling_size_MHz": 5.57, "highest_NQR_line_MHz": 2.85}, "Ni2": {"Vzz_1e21_V_per_m2": 0.85, "asymmetry": 0.58, "isotope": "61Ni", "quadrupole_coupling_size_MHz": 3.34, "highest_NQR_line_MHz": 1.76}, "O1": {"Vzz_1e21_V_per_m2": 8.75, "asymmetry": 0.75, "Vzz_axis": "towards a neighbouring Ni", "isotope": "17O", "quadrupole_coupling_size_MHz": 5.42, "highest_NQR_line_MHz": 1.49}, "O2": {"Vzz_1e21_V_per_m2": 9.05, "asymmetry": 0.7, "Vzz_axis": "towards a neighbouring Ni", "isotope": "17O", "quadrupole_coupling_size_MHz": 5.6, "highest_NQR_line_MHz": 1.56}, "O3": {"Vzz_1e21_V_per_m2": 7.5, "asymmetry": 0.81, "Vzz_axis": "towards a neighbouring Ni", "isotope": "17O", "quadrupole_coupling_size_MHz": 4.64, "highest_NQR_line_MHz": 1.27}}}, "structure": {"cell": {"a": 5.262, "b": 5.383, "c": 9.226, "beta": 124.81}, "sites": [["Tl", "4e", 0.2328, 0.0498, 0.7485], ["Ni", "2a", 0, 0, 0], ["Ni", "2d", 0.5, 0, 0.5], ["O", "4e", 0.1572, 0.1969, 0.4464], ["O", "4e", 0.2487, 0.7128, 0.4403], ["O", "4e", 0.3647, 0.0454, 0.2603]], "relaxed_in": "r²SCAN+U (U = 2.4 eV on Ni)", "starting_structure": "a measured one from the Crystallography Open Database"}, "ground_state": {"method": "r²SCAN+U", "program": "our DFT code", "energy_above_hull_meV_per_atom": 49, "magnetic_order": "ferromagnetic"}, "notes_on_the_results": {"notes": ["By Löwdin's projections, O1's p orbital along the axis of Vzz holds 1.54 electrons, and the two across it 1.71 each on average; O2's p orbital along the axis of Vzz holds 1.52 electrons, and the two across it 1.72 each on average; O3's p orbital along the axis of Vzz holds 1.55 electrons, and the two across it 1.70 each on average. These counts move charge from anions to cations, so they compare only between sites with like neighbours, and to about 0.03 electron. In our tests an imbalance of under 0.2 electron followed the gradient poorly.", "The gradient at Ni1 and Ni2 is less sure than the known error says. In our repeats of gradients over 0.3 × 10²¹ V/m² that passed our other checks, our DFT code's and VASP's sizes differed by over a quarter at 17 of 48 sites of Ni and 12 of 44 of Ir, against 4% of all others.", "Where the asymmetry is near 1, Vzz's sign and axis say little.", "The remaining notes are on the crystal's structure and ground state.", "The gap depends on the magnetic order: on the k-points of the final runs in r²SCAN+U, an order with opposed spins at +18.0 meV per Ni has a gap about 0.6 eV wider than the given order's.", "The electrons with a U may settle in several states, and this is the lowest that a search found in this cell."]}, "run_times": {"this_property": ["Our DFT code, r²SCAN+U single point with electric field gradients (20 atoms, 192 k-points, spin-polarised): 51 s on 16 vCPUs (AMD EPYC).", "Our DFT code, r²SCAN+U single point (20 atoms, 192 k-points, spin-polarised): 65 s on 16 vCPUs (AMD EPYC).", "Together these used 31 vCPU-minutes."]}}